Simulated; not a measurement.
{"formula": "Na2PdO2", "space_group": "Immm", "property": "point defect", "of": {"defect": "O vacancy"}, "method": {"name": "r²SCAN supercell at one k-point, searched from several starting structures in PBEsol, corrected for its size, and set against HSE06's band edges", "program": "VASP 6.6.1, with our DFT code for the band edges and the permittivity, and pydefect 0.10.1 for the correction", "known_error": "Seven anion vacancies' levels were 0.6 eV from measured ones on average; formation energies were 0.5 eV off for Schottky and Frenkel pairs, nearly all in halides, and a like calculation of neutral oxygen vacancies was 0.8 eV off."}, "notes": ["Charges from +2 to −2 were calculated, in a supercell of 60 atoms whose images lie 9.5 Å apart. There, at one mean-value k-point, away from Γ, VASP relaxed nine defect structures with PBEsol, and then, with r²SCAN, the best at each charge that the defect held. A relaxation stops, often at its first step in the second functional, once it is predicted to gain under 4 meV more in the first or 8 meV in the second, and that gain is counted. One that runs out of steps may have up to 50 meV left. The size correction (after Kumagai and Oba) uses a static permittivity of 5.4 to 10.6 by axis.", "O₂ is taken as no richer than at 1000 K and 1 bar, and all else is at 0 K.", "In such a compound of Pd, HSE06's gap may be too wide as well as too narrow, and the levels' depths err with it. The edges' error also passes into the formation energies of charged states, and of those with a shallow or localised carrier.", "The remaining notes are on the crystal's structure and ground state.", "In our tests on compounds of Rh, Ir, Pd, Pt or Au with oxygen or a halogen, the gap in r²SCAN was typically 30 to 50% narrower than HSE06's, which may itself be too wide."], "caution": "Some of these results are doubtful; see the notes after them.", "structure": {"cell": {"a": 3.071, "b": 4.549, "c": 9.63}, "sites": [["Na", "4i", 0, 0, 0.3201], ["Pd", "2a", 0, 0, 0], ["O", "4j", 0.5, 0, 0.14]], "relaxed_in": "r²SCAN", "starting_structure": "a calculated one, made by putting other elements into a structure from the Materials Project or the Crystallography Open Database and relaxing it with the learned potential PET-OMat"}, "values": {"host_band_gap_eV": 3.11, "stable_charges": [0, -1], "transition_levels": [{"charges": "0/-1", "above_valence_band_eV": 2.34, "below_conduction_band_eV": 0.77}], "formation_energy_with_fermi_level_at_valence_band_top_eV": {"0": 1.15, "-1": 3.48}, "formation_energy_with_fermi_level_in_mid_gap_eV": 1.15, "growth_for_these_energies": {"favours_the_defect": "most", "chemical_potentials_from_elements_at_0_K_eV": {"O": -2.11}, "in_equilibrium_with": ["elemental Pd", "solid Na₂O from the Materials Project"]}, "opposite_growth": {"chemical_potentials_from_elements_at_0_K_eV": {"O": -1.33}, "in_equilibrium_with": ["solid Na₂PdO₃ (structure by analogy)"], "adds_to_formation_energy_eV": 0.78}, "unpaired_electrons": {"0": 0, "-1": 1}, "capture_of_a_carrier": {"charge_before": -1, "captures": "hole", "zero_phonon_line_eV": 2.34, "relaxation_energy_eV": 0.59, "mean_phonon_energy_meV": 48, "huang_rhys_factor": 12.1, "classical_barrier_to_nonradiative_capture_eV": 1.31, "emission_peak_if_radiative_eV": 1.75, "emission_width_at_300_K_eV": 0.46}}, "ground_state": {"method": "r²SCAN", "program": "our DFT code", "energy_above_hull_meV_per_atom": 0, "magnetic_order": "none"}, "notes_on_the_results": {"notes": ["Aligned by the mean electrostatic potential, HSE06's valence-band top lies 0.90 eV below r²SCAN's, and its conduction-band bottom 0.65 eV above r²SCAN's, whose gap is 1.56 eV with the supercell's settings. Unless it is said below, a deep level stays put while those edges move, so its depth changes by that edge's shift.", "At a charge of 0, its 2 nearest Pd (at first 2.04 Å away) move about 0.1 Å inwards, and its 4 nearest Na (at first 2.31 Å away) move about 0.1 Å outwards. At a charge of −1, with one unpaired electron and 69% of the atoms' spin on two Pd, its 2 nearest Pd (at first 2.04 Å away) move about 0.15 Å inwards, and its 4 nearest Na (at first 2.31 Å away) move about 0.05 Å outwards.", "At a charge of −1 the defect can capture a hole from the valence-band top, which frees 2.34 eV. The atoms then move, by 2.3 amu^½ Å in mass-weighted distance, and give 0.59 eV to phonons, so the emission peaks at 1.75 eV. Of that relaxation, 0.20 eV is the correction for the cell's size, mostly for the ions' polarisation beyond it. The motion and its forces are only those within the cell. By the forces that set off that motion, the phonons' mean energy is 48 meV, and so the Huang–Rhys factor is 12. That makes the band 0.40 eV wide at half its height in the cold, and 0.46 eV at 300 K. The two states' parabolas cross 1.3 eV up, which is the classical barrier to capture without light. Any error in HSE06's gap passes into these energies. Stiff modes rule the phonons' mean energy, so the Huang–Rhys factor is a lower bound. In our tests in GaN, this method's emission peaks were 0.15 to 0.9 eV too low.", "These numbers aren't settled, and are only for information. With the Fermi level at the valence-band top, the formation energy came out at 6.62 eV at a charge of −2."]}, "run_times": {"this_property": ["Our DFT code, r²SCAN single point (5 atoms, 135 k-points): 7 s on 4 vCPUs (Intel Xeon).", "Our DFT code, HSE06 single point with band energies (5 atoms, 135 k-points, bands at 7 k-points): 34 s on 16 vCPUs (Intel Xeon).", "Our DFT code, r²SCAN single point with band energies (5 atoms, 384 k-points, bands at 4 k-points): 8 s on 4 vCPUs (Intel Xeon).", "Our DFT code, r²SCAN DFPT Γ-point phonons, permittivity and Born charges with their ground state (5 atoms, 240 k-points, further k-points of its own for the field's response): 12 s on 16 vCPUs (Intel Xeon).", "pydefect, finite-size charge corrections, 10 runs: 2 to 3 s each on 4 vCPUs (AMD EPYC), summing to 23 s.", "Its runs, timed or not, include those on the perfect crystal, and any on an element, but not those behind its hull of competing phases."]}}